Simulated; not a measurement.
{"formula": "RbCu3S2", "space_group": "C2/m", "property": "Seebeck coefficient against doping and temperature", "of": {"carriers": "holes"}, "method": {"name": "Boltzmann equation at a constant relaxation time, on HSE06's bands with spin–orbit coupling, as our own script fitted them to its levels and r²SCAN's", "program": "The DFT code and BoltzTraP2 26.3.1", "known_error": "In our tests on 16 doped crystals with gaps under 1 eV in r²SCAN, it missed 66 measured coefficients by 20 μV/K in the median, and nine in ten by under 70."}, "notes": ["BoltzTraP2 interpolated the bands from 402 k-points that symmetry leaves distinct, and misses further points near the edges by about 1 meV.", "Each mass is that of one parabolic band with as many holes and the same conductivity or Seebeck coefficient.", "While one sign of carrier conducts, the coefficient depends on how the relaxation time changes with energy, and not on its length. The second set of values has scattering in proportion to the density of states, which in doped crystals missed measurements by more, nearly always falling short, and sometimes had the wrong sign.", "The highest power factor is sought among the dopings of 10¹⁷ to 10²¹ per cm³ that give the coefficient the carriers' own sign, and leave the Fermi level within 0.5 eV of the gap.", "Doping only moves the Fermi level in the static crystal's bands, which is crude at 10²¹ per cm³. Phonon drag and polarons are left out, and whether the crystal can be so doped or so heated isn't calculated.", "The remaining notes are on the crystal's structure and ground state.", "A real form can lie above another if it is made at high pressure or temperature. DFT can also misrank two forms, as r²SCAN puts rutile above anatase, and hcp Co above bcc.", "r²SCAN puts Cu's and Ag's filled d levels too high, so such a compound's gap is typically 0.6 to 1.1 eV too narrow, and can close."], "caution": "Some of these results are doubtful; see the notes after them.", "values": {"net_doping_per_cm3": [1e+18, 1e+19, 1e+20, 1e+21], "seebeck_coefficient_microvolt_per_K": {"300 K": [606, 408, 214, 37], "600 K": [667, 468, 270, 81], "900 K": [702, 504, 305, 115]}, "seebeck_coefficient_with_scattering_by_density_of_states_microvolt_per_K": {"300 K": [564, 368, 188, 18], "600 K": [648, 450, 254, 61], "900 K": [679, 483, 285, 87]}, "seebeck_coefficient_by_axis_microvolt_per_K": {"best conducting": {"300 K": [610, 412, 218, 30], "600 K": [664, 466, 267, 70], "900 K": [695, 496, 298, 102]}, "second": {"300 K": [546, 347, 150, 201], "600 K": [682, 487, 320, 209], "900 K": [826, 629, 432, 212]}, "third": {"300 K": [585, 389, 212, 4], "600 K": [748, 547, 322, 39], "900 K": [659, 464, 262, 93]}}, "conductivity_over_relaxation_time_1e18_per_ohm_m_s": {"300 K": [0.037, 0.37, 3.6, 29], "600 K": [0.033, 0.33, 3.3, 27], "900 K": [0.03, 0.3, 2.9, 25]}, "conductivity_over_relaxation_time_by_axis_1e18_per_ohm_m_s": {"best conducting": {"300 K": [0.1, 1.0, 10, 83], "600 K": [0.094, 0.94, 9.3, 74], "900 K": [0.082, 0.82, 8.1, 66]}, "second": {"300 K": [0.0062, 0.061, 0.52, 3.5], "600 K": [0.0039, 0.038, 0.37, 6.8], "900 K": [0.0053, 0.053, 0.55, 8.6]}, "third": {"300 K": [0.0012, 0.012, 0.1, 0.72], "600 K": [0.0018, 0.018, 0.18, 0.83], "900 K": [0.0016, 0.016, 0.15, 0.84]}}, "undoped_seebeck_coefficient_microvolt_per_K": {"900 K": -376}, "undoped_seebeck_coefficient_with_scattering_by_density_of_states_microvolt_per_K": {"900 K": -832}, "undoped_seebeck_coefficient_by_axis_microvolt_per_K": {"best conducting": {"900 K": 195}, "second": {"900 K": -907}, "third": {"900 K": -796}}, "undoped_conductivity_over_relaxation_time_1e18_per_ohm_m_s": {"900 K": 0.00057}, "undoped_conductivity_over_relaxation_time_by_axis_1e18_per_ohm_m_s": {"best conducting": {"900 K": 0.00078}, "second": {"900 K": 0.00051}, "third": {"900 K": 0.00041}}, "undoped_carriers_of_each_sign_per_cm3": {"900 K": 5100000000000000.0}, "fermi_level_below_the_valence_band_top_eV": {"300 K": [-0.12, -0.06, 0.01, 0.16], "600 K": [-0.29, -0.17, -0.04, 0.15], "900 K": [-0.47, -0.3, -0.11, 0.13]}, "conductivity_mass_in_electron_masses": {"300 K": [0.77, 0.77, 0.77, 0.97], "600 K": [0.85, 0.85, 0.86, 1.0], "900 K": [0.95, 0.95, 0.96, 1.1]}, "seebeck_mass_in_electron_masses": {"300 K": [2.4, 2.4, 2.3, 1.2], "600 K": [1.9, 1.9, 1.9, 1.4], "900 K": [1.7, 1.7, 1.6, 1.4]}, "highest_power_factor_over_relaxation_time_1e10_W_per_m_K2_s": {"300 K": 18, "600 K": 29, "900 K": 39}, "doping_at_that_power_factor_per_cm3": {"300 K": 2e+20, "600 K": 3e+20, "900 K": 4e+20}, "seebeck_coefficient_at_that_power_factor_microvolt_per_K": {"300 K": 164, "600 K": 181, "900 K": 178}, "gap_of_these_bands_eV": 1.54}, "structure": {"cell": {"a": 14.586, "b": 3.889, "c": 8.481, "beta": 111.84}, "sites": [["Rb", "4i", 0.1352, 0, 0.0428], ["Cu", "4i", 0.0645, 0, 0.4123], ["Cu", "4i", 0.3098, 0, 0.576], ["Cu", "4i", 0.4077, 0, 0.367], ["S", "4i", 0.1903, 0, 0.6791], ["S", "4i", 0.4749, 0, 0.75]], "relaxed_in": "r²SCAN", "starting_structure": "a calculated one from the Materials Project"}, "ground_state": {"method": "r²SCAN", "program": "dft", "energy_above_hull_meV_per_atom": 39, "magnetic_order": "none"}, "notes_on_the_results": {"notes": ["The bands are r²SCAN's, corrected by a fit to HSE06's own levels at 39 k-points. Near the edges the fit misses a point that is left out of it by about 4 meV, on average.", "The bands have a gap of 1.54 eV, against a gap of 0.79 eV in r²SCAN with spin–orbit coupling.", "Within 0.3 eV of their top, the valence bands have maxima at the zone-boundary point k = (1, 0, −0.5) (one valley) and at Γ (one valley, 0.16 eV lower). Here k is in the reciprocal axes of the conventional cell. Valleys with a barrier of under 15 meV between them count as one.", "The undoped values hang on the gap, and the coefficient above all on the assumption that electrons and holes have the same relaxation time. At 900 K they hold only for a perfect crystal, since a real one's defects can outnumber so few carriers. At 900 K the coefficient can be tens of μV/K off, since the sums count no state over 18 kT from the Fermi level. At 300 and 600 K the gap is too wide for the sums to give them.", "The values without an axis are for grains of all orientations side by side. In so low a symmetry the axes are the conductivity's principal ones, which are found anew at each doping and temperature. It can conduct under 5% as well along the second and along the third as it does at best, so the coefficient there is of little use.", "The remaining notes are on the crystal's structure and ground state.", "The crystal lies 39 meV per atom above another structure of this formula, one built by analogy with a form of CsCu₃S₂, in space group P-3m1."]}, "run_times": {"this_property": ["r²SCAN+SOC single point with band energies, 9 runs (12 atoms, 96 k-points): from 16 s (bands at 4 k-points) to 37 s (bands at 85 k-points) on 16 vCPUs (AMD EPYC), summing to 4.3 min.", "Gaussian-process model of a hybrid's correction to the bands, 3 runs: 2 s each on 4 vCPUs (Intel Xeon), summing to 6 s.", "HSE06+SOC single point with band energies, 3 runs (12 atoms, 20 k-points, light settings): from 1.7 min (bands at 9 k-points) to 1.9 min (bands at 12 k-points) on 16 vCPUs (AMD EPYC), summing to 5.3 min.", "BoltzTraP2, band interpolation and Boltzmann transport (12 atoms, 7 bands, 402 irreducible k-points): 5 s on 4 vCPUs (Intel Xeon).", "BoltzTraP2, band interpolation and search for valleys (12 atoms, 7 bands, 402 irreducible k-points): 3 s on 4 vCPUs (Intel Xeon).", "Together these used 2.6 vCPU-hours."]}}